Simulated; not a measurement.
{"film": "amorphous InGaZnO₄ (cooled at 270 K/ps)", "defect": "one N in place of an O", "series": "N atoms in place of O in amorphous InGaZnO₄ (cooled at 270 K/ps), from site to site", "method": "Plane-wave PAW DFT in our DFT code, at the one k-point (¼, ¼, ¼) and at the film's own fixed lattice. r²SCAN found the structures, with the middle of a smooth cutoff at 330 eV in the searches and then at 540 eV. HSE06, DD-PBE0 and HISS are single points at those structures, at 510 eV. DD-PBE0 has 1/ε∞ = 0.279 of exact exchange, by the film's calculated ε∞, and HISS is a double range-separated hybrid. An even number of electrons was relaxed without spin, and then tested for a lower magnetic state in r²SCAN, but not in the hybrids. \"HSE06, relaxed\" is no single point, but has each structure converged again in HSE06. At each charge DFT relaxed starting structures about the site. Where a first round of those gave a form of the wanted sort, with an even number of electrons, a learned potential proposed more. The lowest form of that sort was taken, which needn't be the lowest in the cell. Where hops were searched, it then settled, step by step, into any lower minimum that it reaches with its charge kept, either over less than 0.2 eV or, if that minimum is no hop away, by a way no higher than its lowest hop. The film wasn't annealed about it. At −1 it's the ion N³⁻ at the chosen O's site, or within 2.5 Å of it. At 0 that N has one hole, and at +1 it's bonded to a neighbouring O, wherever the two then lie. A lone N with two holes, or one that is bonded to several O, wasn't searched. A single hole counts as trapped if two atoms have at least 0.45 of its spin in r²SCAN, by Hirshfeld's moments. r²SCAN tends to spread a hole, and to distort the film too little about it. It may find none where a hybrid would, and the hybrids' single points may bind one too weakly. That, or a missed form, would make the correlation energy U too low. A formation energy has the Fermi level at the same method's conduction edge, counts N from ½N₂ and O from ½O₂ at rest, and has Kumagai and Oba's correction for a charge's images. A level (q/q′) is the Fermi level at which those charges' lowest forms tie. Unless they say otherwise, levels are counted from the same method's conduction edge in the perfect cell, with its atoms at rest, so a positive one is in the band. The valence edge is that cell's highest filled level, and a level under it means that the holes would rather be in the band. Two charges' forms may lie at different places, and what is calculated from both then includes the energy of that move. The edges are from a 2×2×2 mesh through Γ. Electrons that spread over more than a quarter of the atoms are the band's, and give no value. Atoms' charges and spins, lengths and harmonic wavenumbers are r²SCAN's, the last with all but the defect's own atoms held. A free energy adds the ideal gases, those atoms' modes and an O₂'s spin states, less the chosen O's three modes for each O of the film that those atoms include or replace, and no other change in the film's vibrations or edges. To see whether the glass itself had relaxed, each of r²SCAN's forms was undone and relaxed, which can miss a gain. A form one hop away wasn't, and may include one. It's the end of a hop that was recorded, and others may end lower. In, Ga and Zn count as bonded to O, F or N within 2.65, 2.35 and 2.5 Å, and to Cl within 0.35 more. Two anions are bonded within 2.1 Å, or 2.3 with Cl. A metal's count of O leaves out an added O₂. Its bond to O is broken or made if it passes that length by 0.15 Å on both sides. Coordinates are in Å from the middle of the defect's anions, or from the O that has most of a lone hole, as are a form's distances to the chosen site and to other forms. The film's change leaves out any atom that is added or taken out, with its bonds.", "film's_making": "The film is modelled by 8 cubic, periodic and stoichiometric cells of 168 atoms, with no surface and no hydrogen of their own. A learned potential cooled each from a melt, at 270 K/ps from 1,900 to 700 K, at no pressure. r²SCAN relaxed the cells to zero pressure, though a cube keeps a shear stress of about 1 GPa, and aged them: it put a vacancy (neutral, and +2) or a proton at each O, or a hydride beside each metal atom, relaxed, undid that and relaxed again, and kept any form that was over 0.04 eV lower with no O–O or metal–metal bond. A wider search can still find lower ones. A sputtered or ALD film isn't made so, and its structure may differ.", "known_errors": "At 30 sites of ten such defects in three compositions, r²SCAN's search was repeated with up to twice the starts and other random shakes. Of their 55 forms, 51 kept their energy within 0.05 eV. The other four differed by 0.3 to 0.5 eV (20 to 35% of r²SCAN's mean gap), two each way, so a search can miss a lower form. In cells four times as large, relaxed again in r²SCAN at the lower cutoff and with no new search, 55 formation energies moved by 0.13 eV, and 39 levels by 0.12 (root mean squares; both about 9% of that gap). Those of charged added O, of two holes and of two trapped electrons moved by up to 0.5. At the same structures, 16 r²SCAN levels differed in VASP by 0.04 eV, and 47 formation energies by 0.08 (root mean squares; 3 and 6% of that gap). From each method's conduction edge, 27 two-electron levels of added O, and of N, F or Cl in an O's place, lay on average 0.60 eV higher in r²SCAN than in the RPA with G₀W₀'s edge, and 0.42 higher in HSE06 (20 and 14% of G₀W₀'s gap). DD-PBE0's and HISS's differed from the RPA's by 2 and 4% of it (root mean squares).", "lab_check": "No energy or level of this defect in an amorphous film was compared with a measurement, so those and their trends with composition are unchecked. In crystals, the enthalpies of making Zn₃N₂, GaN and InN from their metals' oxides and N₂, with O₂ given off, were compared with measured ones, at 298 K and with r²SCAN's harmonic modes. HSE06's were 8% too low (0.39 eV for each N; a root mean square), which misses our bar of 0.2 eV, DD-PBE0's 8%, r²SCAN's 6% and HISS's 3%. HSE06's changes between metals were off by 22% of the measured changes, within our bar of 50%. In crystalline ZnO, the (0/−1) level's depth under the conduction edge was compared with a measured optical threshold. HSE06's was 45% too shallow (0.95 eV), which misses our bar of 0.3 eV, r²SCAN's 72%, DD-PBE0's 30% and HISS's 27%, though a threshold can overstate a level's depth. There HSE06 puts most of the neutral form's hole on N, as is observed. The level's change between oxides is unchecked. HSE06's gap of amorphous InGaZnO₄ is 21% under measured ones, and DD-PBE0's and HISS's are 8 to 9% over.", "cell": {"atoms": "In24 Ga24 Zn24 O96", "side_Å": 12.87, "film's_density_g/cm³": 5.75}, "site": "cell 4, site 79 (InGaZn2), an O that was chosen at random, apart from its cell's others", "that_O_in_the_perfect_film": {"its_metals_(and_how_many_O_each_has)": "Ga at 1.84 Å (4 O), Zn at 2.05 Å (4 O), In at 2.14 Å (6 O), Zn at 2.18 Å (4 O)", "Bader_charge_e": -1.32, "electron's_potential_energy_over_the_mean_at_O_eV": -0.22, "atoms_within_3.5_Å_of_it_xyz": "O 0.00 0.00 0.00; Ga 0.89 -1.14 1.14; Zn -1.47 -0.83 -1.17; In 0.77 1.17 -1.62; Zn -1.62 1.38 0.47; O -0.87 2.48 -0.97; O 1.45 0.02 2.46; O -1.02 0.34 -2.68; O -0.49 -2.27 1.71; O -3.03 0.15 -0.22; O 1.96 -2.39 0.23; O 1.60 -0.57 -2.75; O -1.45 1.80 2.35; O -1.68 -2.68 -0.99"}, "cell's_gap_eV": {"r²SCAN": 1.23, "HSE06": 2.37, "DD-PBE0": 3.34, "HISS": 3.25, "HSE06, relaxed": 2.43}, "calculated_static_permittivity_in_the_correction": 12.3, "charges": [{"charge": "+1", "starting_structures": "33, of which 5 shared their charge with a band, or had no bond to hold it", "it_is": "N bonded to an O", "bonds": ["O–N at 1.537 Å"], "its_anions": [{"atom": "O", "its_metals_(and_how_many_O_each_has)": "In at 2.14 Å (6 O), In at 2.42 Å (5 O), In at 2.61 Å (5 O)", "Bader_charge_e": -0.88}, {"atom": "N", "its_metals_(and_how_many_O_each_has)": "Ga at 1.92 Å (3 O), Zn at 2.01 Å (3 O), In at 2.08 Å (5 O)", "Bader_charge_e": -0.91}], "from_the_chosen_site_Å": 1.71, "film's_change": {"furthest_move": "O by 1.02 Å", "move_over_0.5_Å": "1 O"}, "atoms_within_3.5_Å_xyz": "O 0.27 -0.30 -0.65; N -0.27 0.30 0.65; In -0.15 2.23 -0.13; Zn -2.22 -0.03 0.27; Ga 0.27 -0.46 2.33; In 2.01 -1.51 -0.36; O -1.93 1.27 -1.27; O 1.26 -1.88 1.67; In -1.06 0.01 -2.65; O 2.91 0.25 0.75; O -2.50 -1.92 0.33; O -1.29 -1.38 2.93", "its_own_atoms'_wavenumbers_cm⁻¹": [779, 723, 513, 446, 290, 162], "highest_filled_Kohn–Sham_level,_where_it's_over_the_valence_edge_and_lies_at_the_defect,_from_the_conduction_edge_eV": {"HSE06, relaxed": -2.22}, "formation_energy_eV": {"r²SCAN": 6.15, "HSE06": 6.28, "DD-PBE0": 6.76, "HISS": 7.01, "HSE06, relaxed": 6.29}, "of_which_the_images'_correction_in_r²SCAN_eV": 0.1, "to_add_for_a_free_energy_eV": {"against": "1 bar of N₂ and 0.2 bar of O₂", "100 °C": -0.08}}, {"charge": "0", "starting_structures": "7, of which 1 shared their charge with a band, or had no bond to hold it", "its_anions": [{"atom": "N", "its_metals_(and_how_many_O_each_has)": "Ga at 1.88 Å (3 O), Zn at 2.06 Å (3 O), In at 2.14 Å (5 O), Zn at 2.15 Å (3 O)", "Bader_charge_e": -1.25, "spin": 0.62}], "atoms_with_at_least_0.1_of_the_hole's_spin": [{"atom": "N", "its_metals_(and_how_many_O_each_has)": "Ga at 1.88 Å (3 O), Zn at 2.06 Å (3 O), In at 2.14 Å (5 O), Zn at 2.15 Å (3 O)", "Bader_charge_e": -1.25, "spin": 0.62, "is_the_defect's_own_atom": true}], "from_the_chosen_site_Å": 0.02, "film's_change": {"furthest_move": "O by 0.09 Å"}, "atoms_within_3.5_Å_xyz": "N 0.00 0.00 0.00; Ga 0.91 -1.17 1.17; Zn -1.51 -0.80 -1.15; In 0.80 1.18 -1.60; Zn -1.61 1.34 0.47; O -0.89 2.50 -0.97; O -1.03 0.33 -2.66; O 1.44 0.00 2.50; O -0.44 -2.34 1.78; O -3.08 0.17 -0.22; O 1.98 -2.41 0.25; O -1.67 -2.65 -0.93; O 1.63 -0.57 -2.78; O -1.45 1.78 2.35", "formation_energy_eV": {"r²SCAN": 4.77, "HSE06": 4.93, "DD-PBE0": 4.96, "HISS": 5.08, "HSE06, relaxed": 4.92}}, {"charge": "−1", "starting_structures": "25", "it_is": "a nitride ion", "its_anions": [{"atom": "N", "its_metals_(and_how_many_O_each_has)": "Ga at 1.83 Å (3 O), Zn at 1.97 Å (3 O), Zn at 2.02 Å (3 O), In at 2.09 Å (5 O)", "Bader_charge_e": -1.58}], "from_the_chosen_site_Å": 0.07, "film's_change": {"furthest_move": "O by 0.13 Å"}, "atoms_within_3.5_Å_xyz": "N 0.00 0.00 0.00; Ga 0.89 -1.16 1.10; Zn -1.37 -0.88 -1.11; Zn -1.51 1.25 0.47; In 0.76 1.12 -1.59; O -0.92 2.49 -1.02; O 1.47 -0.08 2.51; O -1.06 0.27 -2.72; O -0.44 -2.38 1.74; O -3.07 0.08 -0.21; O 1.99 -2.45 0.21; O -1.46 1.80 2.36; O 1.66 -0.59 -2.87; O -1.68 -2.75 -1.01; In 0.55 1.86 2.86", "its_own_atoms'_wavenumbers_cm⁻¹": [802, 524, 439], "highest_filled_Kohn–Sham_level,_where_it's_over_the_valence_edge_and_lies_at_the_defect,_from_the_conduction_edge_eV": {"r²SCAN": -0.72, "HSE06": -1.67, "DD-PBE0": -2.61, "HISS": -2.46, "HSE06, relaxed": -1.73}, "formation_energy_eV": {"r²SCAN": 4.03, "HSE06": 3.79, "DD-PBE0": 3.4, "HISS": 3.58, "HSE06, relaxed": 3.76}, "of_which_the_images'_correction_in_r²SCAN_eV": 0.13, "to_add_for_a_free_energy_eV": {"against": "1 bar of N₂ and 0.2 bar of O₂", "100 °C": -0.04}}], "between_the_charges'_forms_in_r²SCAN_Å": {"+1 and 0": 1.7, "+1 and −1": 1.7, "0 and −1": 0.1}, "levels_from_the_conduction_edge_eV": {"(+1/−1)": {"r²SCAN": -1.06, "HSE06": -1.25, "DD-PBE0": -1.68, "HISS": -1.71, "HSE06, relaxed": -1.27}, "(+1/0)": {"r²SCAN": -1.38, "HSE06": -1.35, "DD-PBE0": -1.8, "HISS": -1.93, "HSE06, relaxed": -1.37}, "(0/−1)": {"r²SCAN": -0.74, "HSE06": -1.14, "DD-PBE0": -1.56, "HISS": -1.5, "HSE06, relaxed": -1.16}}, "those_levels_over_the_valence_edge_eV": {"(+1/−1)": {"r²SCAN": 0.17, "HSE06": 1.12, "DD-PBE0": 1.66, "HISS": 1.54, "HSE06, relaxed": 1.17}, "(+1/0)": {"r²SCAN": -0.15, "HSE06": 1.02, "DD-PBE0": 1.54, "HISS": 1.32, "HSE06, relaxed": 1.06}, "(0/−1)": {"r²SCAN": 0.49, "HSE06": 1.23, "DD-PBE0": 1.79, "HISS": 1.75, "HSE06, relaxed": 1.27}}, "correlation_energy_U,_the_second_electron's_level_less_the_first's_eV": {"r²SCAN": 0.64, "HSE06": 0.21, "DD-PBE0": 0.25, "HISS": 0.43, "HSE06, relaxed": 0.21}, "stablest_of_these_charges_at_the_conduction_edge,_before_any_hop": {"r²SCAN": "−1", "HSE06": "−1", "DD-PBE0": "−1", "HISS": "−1", "HSE06, relaxed": "−1"}, "those_methods_agree_on_it": true, "formation_energy_of_this_site's_bare_vacancy,_before_any_settling_elsewhere,_by_charge_eV": {"+2": {"r²SCAN": 4.88, "HSE06": 5.16, "DD-PBE0": 6.02, "HISS": 6.18, "HSE06, relaxed": 5.2}, "0": {"r²SCAN": 4.15, "HSE06": 3.97, "DD-PBE0": 4.05, "HISS": 4.45, "HSE06, relaxed": 3.96}}, "energy_of_filling_it_from_½N₂,_with_electrons_at_the_conduction_edge_eV": {"from charge 0 to −1": {"r²SCAN": -0.12, "HSE06": -0.18, "DD-PBE0": -0.64, "HISS": -0.87, "HSE06, relaxed": -0.2}, "from charge +2 to −1": {"r²SCAN": -0.85, "HSE06": -1.37, "DD-PBE0": -2.61, "HISS": -2.6, "HSE06, relaxed": -1.44}}, "notes": ["In r²SCAN the level (+1/0) is under the valence edge, so that charge's holes would rather be in the band."], "note_on_the_runs": "A run of rough relaxations has up to four, with the time of all and the steps of the longest.", "run_times": ["rough r²SCAN relaxations of a search, in our DFT code, 26 runs (168 atoms): 72 to 1,158 s each on 4 vCPUs (AMD EPYC, Intel Xeon).", "relaxations with a learned potential, and not DFT, 2 runs (168 atoms): 5 to 6 s each on one shared H100.", "r²SCAN relaxation and single point, in our DFT code, 3 runs (168 atoms): 234 to 722 s each on 8 vCPUs (Intel Xeon).", "single points in HSE06, DD-PBE0, HISS, with the search for lower states, in our DFT code, 3 runs (168 atoms): 41 to 132 s each on one H100.", "HSE06 relaxation and single point, in our DFT code, 3 runs (168 atoms): 26 to 64 s each on one H100.", "r²SCAN force constants by finite differences, in our DFT code, 3 runs (168 atoms): 219 to 918 s each on 8 vCPUs (AMD EPYC, Intel Xeon).", "the molecule N₂ in each method, with its modes, in our DFT code (2 atoms): 132 s on 8 vCPUs (AMD EPYC).", "the molecule O₂ in each method, in our DFT code (2 atoms): 69 s on one H200.", "rough r²SCAN relaxations of a search, in our DFT code (168 atoms): 53 s on 8 vCPUs (AMD EPYC).", "r²SCAN relaxation and single point, in our DFT code (168 atoms): 19 s on one H200.", "single points in HSE06, DD-PBE0, HISS, with the search for lower states, in our DFT code (168 atoms): 38 s on one H200.", "HSE06 relaxation and single point, in our DFT code (168 atoms): 20 s on one H200.", "single points in r²SCAN, HSE06, DD-PBE0, HISS, with the search for lower states, in our DFT code (168 atoms): 122 s on one H200.", "single points in HSE06, with the search for lower states, in our DFT code (168 atoms): 40 s on one H200."]}